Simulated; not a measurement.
{"series": "H₂ splitting across Ga–O in amorphous films", "what_changes": "the film", "about": "These values are gathered from the members' own records, and the series may have further members that aren't given here. A pair of members is compared in the methods that have both. The methods disagree on it if two put it in opposite orders, each by more than any stated margin, and it's otherwise too close to tell if one is within that margin. Signs are counted likewise. A percentage is null where the mean size is within the margin. Agreement between methods doesn't show that they're right.", "quantities": [{"quantity": "the lowest top over the free gas, in eV", "methods_and_checks": ["Plane-wave PAW DFT in VASP 6.6.1, at Γ, in periodic amorphous cells with no surface, which a learned potential quenched or annealed and DFT relaxed. The learned potential PET-MAD searched the bonds, and r²SCAN+rVV10 repeated a few. The other methods are single points at its structures. A molecule H–Y splits across a bond M–X, to give M–Y and X–H. It reacts, with no second one to help it, and energies have no zero-point term. A top is a path's highest saddle, and its barrier counts from the lowest minimum found before it, inside the film. A lowest value is among the few bonds that DFT repeated, and a typical one is a mean over about three near the potential's median. Energies over the free gas include the strain of making room in a cell of fixed volume, which a surface would spare, and which can outweigh the bonds' own energies in a dense film or for a large molecule. At a metal, Y usually ends among several cations, of which M is only one and needn't be the nearest, so a film's different bonds can give much the same products. In a silicate X may have no second Si, so that the reaction there cuts no bridge between two Si. These reactions missed our thin check against measurements: the lowest energies of reaction were about 1.1 eV (530%) too low, the measured ones lay between our lowest and typical ones, and one of three orders was wrong. In small molecules all four functionals put such tops about 0.2 eV (15%) under CCSD(T)'s, so their agreement doesn't bound the error. A typical value is also unsure by about 0.2 eV (11 to 27%), from the choice of bonds. In films with a metal, a harder search moved values by up to 0.4 eV (about half their size), and a large molecule's typical ones by far more."], "members": [{"member": "amorphous Ga₂O₃", "note": "With the gas taken from the path's start, the film relaxes to a form 0.20 eV over its first, so energies over the bare film may be too high by as much, and the barrier off by as much.", "r²SCAN+rVV10": 0.39, "r²SCAN": 0.51, "rev-vdW-DF2": 0.38, "PBE0-D3(BJ)": 0.4}, {"member": "amorphous InGaZnO₄", "note": "M and X stay bonded.", "r²SCAN+rVV10": 0.99, "r²SCAN": 1.11, "rev-vdW-DF2": 1.11, "PBE0-D3(BJ)": 0.93}], "agreement": {"margin": 0.1, "all methods": {"on_each_member's_sign": {"agree": 2, "disagree": 0}, "on_each_pair's_order": {"agree": 1, "disagree": 0}}, "r²SCAN against r²SCAN+rVV10": {"on_each_member's_sign": {"agree": 2, "disagree": 0}, "on_each_pair's_order": {"agree": 1, "disagree": 0}, "mean_difference": 0.12, "mean_absolute_difference_as_percent_of_the_mean_size": 17.4, "mean_absolute_difference_in_changes_between_members_as_percent_of_their_mean_size": 0.0}, "rev-vdW-DF2 against r²SCAN+rVV10": {"on_each_member's_sign": {"agree": 2, "disagree": 0}, "on_each_pair's_order": {"agree": 1, "disagree": 0}, "mean_difference": 0.055, "mean_absolute_difference_as_percent_of_the_mean_size": 9.4, "mean_absolute_difference_in_changes_between_members_as_percent_of_their_mean_size": 21.7}, "PBE0-D3(BJ) against r²SCAN+rVV10": {"on_each_member's_sign": {"agree": 2, "disagree": 0}, "on_each_pair's_order": {"agree": 1, "disagree": 0}, "mean_difference": -0.025, "mean_absolute_difference_as_percent_of_the_mean_size": 5.1, "mean_absolute_difference_in_changes_between_members_as_percent_of_their_mean_size": 11.7}}}, {"quantity": "the barrier at the bond with the lowest top, in eV", "methods_and_checks": ["Plane-wave PAW DFT in VASP 6.6.1, at Γ, in periodic amorphous cells with no surface, which a learned potential quenched or annealed and DFT relaxed. The learned potential PET-MAD searched the bonds, and r²SCAN+rVV10 repeated a few. The other methods are single points at its structures. A molecule H–Y splits across a bond M–X, to give M–Y and X–H. It reacts, with no second one to help it, and energies have no zero-point term. A top is a path's highest saddle, and its barrier counts from the lowest minimum found before it, inside the film. A lowest value is among the few bonds that DFT repeated, and a typical one is a mean over about three near the potential's median. Energies over the free gas include the strain of making room in a cell of fixed volume, which a surface would spare, and which can outweigh the bonds' own energies in a dense film or for a large molecule. At a metal, Y usually ends among several cations, of which M is only one and needn't be the nearest, so a film's different bonds can give much the same products. In a silicate X may have no second Si, so that the reaction there cuts no bridge between two Si. These reactions missed our thin check against measurements: the lowest energies of reaction were about 1.1 eV (530%) too low, the measured ones lay between our lowest and typical ones, and one of three orders was wrong. In small molecules all four functionals put such tops about 0.2 eV (15%) under CCSD(T)'s, so their agreement doesn't bound the error. A typical value is also unsure by about 0.2 eV (11 to 27%), from the choice of bonds. In films with a metal, a harder search moved values by up to 0.4 eV (about half their size), and a large molecule's typical ones by far more."], "members": [{"member": "amorphous Ga₂O₃", "note": "With the gas taken from the path's start, the film relaxes to a form 0.20 eV over its first, so energies over the bare film may be too high by as much, and the barrier off by as much.", "r²SCAN+rVV10": 0.51, "r²SCAN": 0.51, "rev-vdW-DF2": 0.45, "PBE0-D3(BJ)": 0.54}, {"member": "amorphous InGaZnO₄", "note": "M and X stay bonded.", "r²SCAN+rVV10": 0.11, "r²SCAN": 0.12, "rev-vdW-DF2": 0.1, "PBE0-D3(BJ)": 0.13}], "agreement": {"margin": 0.1, "all methods": {"on_each_member's_sign": {"agree": 1, "disagree": 0, "too_close_to_tell": 1}, "on_each_pair's_order": {"agree": 1, "disagree": 0}}, "r²SCAN against r²SCAN+rVV10": {"on_each_member's_sign": {"agree": 2, "disagree": 0}, "on_each_pair's_order": {"agree": 1, "disagree": 0}, "mean_difference": 0.005, "mean_absolute_difference_as_percent_of_the_mean_size": 1.6, "mean_absolute_difference_in_changes_between_members_as_percent_of_their_mean_size": 2.5}, "rev-vdW-DF2 against r²SCAN+rVV10": {"on_each_member's_sign": {"agree": 1, "disagree": 0, "too_close_to_tell": 1}, "on_each_pair's_order": {"agree": 1, "disagree": 0}, "mean_difference": -0.035, "mean_absolute_difference_as_percent_of_the_mean_size": 11.3, "mean_absolute_difference_in_changes_between_members_as_percent_of_their_mean_size": 12.5}, "PBE0-D3(BJ) against r²SCAN+rVV10": {"on_each_member's_sign": {"agree": 2, "disagree": 0}, "on_each_pair's_order": {"agree": 1, "disagree": 0}, "mean_difference": 0.025, "mean_absolute_difference_as_percent_of_the_mean_size": 8.1, "mean_absolute_difference_in_changes_between_members_as_percent_of_their_mean_size": 2.5}}}, {"quantity": "the lowest energy of reaction, in eV", "methods_and_checks": ["Plane-wave PAW DFT in VASP 6.6.1, at Γ, in periodic amorphous cells with no surface, which a learned potential quenched or annealed and DFT relaxed. The learned potential PET-MAD searched the bonds, and r²SCAN+rVV10 repeated a few. The other methods are single points at its structures. A molecule H–Y splits across a bond M–X, to give M–Y and X–H. It reacts, with no second one to help it, and energies have no zero-point term. A top is a path's highest saddle, and its barrier counts from the lowest minimum found before it, inside the film. A lowest value is among the few bonds that DFT repeated, and a typical one is a mean over about three near the potential's median. Energies over the free gas include the strain of making room in a cell of fixed volume, which a surface would spare, and which can outweigh the bonds' own energies in a dense film or for a large molecule. At a metal, Y usually ends among several cations, of which M is only one and needn't be the nearest, so a film's different bonds can give much the same products. In a silicate X may have no second Si, so that the reaction there cuts no bridge between two Si. These reactions missed our thin check against measurements: the lowest energies of reaction were about 1.1 eV (530%) too low, the measured ones lay between our lowest and typical ones, and one of three orders was wrong. In small molecules all four functionals put such tops about 0.2 eV (15%) under CCSD(T)'s, so their agreement doesn't bound the error. A typical value is also unsure by about 0.2 eV (11 to 27%), from the choice of bonds. In films with a metal, a harder search moved values by up to 0.4 eV (about half their size), and a large molecule's typical ones by far more."], "members": [{"member": "amorphous Ga₂O₃", "note": "H₂ might instead reduce the cations, with both H on O, which wasn't searched, and may end far lower. M and X stay bonded.", "r²SCAN+rVV10": -0.66, "r²SCAN": -0.52, "rev-vdW-DF2": -0.52, "PBE0-D3(BJ)": -0.69}, {"member": "amorphous InGaZnO₄", "note": "H₂ might instead reduce the cations, with both H on O, which wasn't searched, and may end far lower.", "r²SCAN+rVV10": -0.17, "r²SCAN": -0.04, "rev-vdW-DF2": -0.01, "PBE0-D3(BJ)": -0.27}], "agreement": {"margin": 0.1, "all methods": {"on_each_member's_sign": {"agree": 1, "disagree": 0, "too_close_to_tell": 1}, "on_each_pair's_order": {"agree": 1, "disagree": 0}}, "r²SCAN against r²SCAN+rVV10": {"on_each_member's_sign": {"agree": 1, "disagree": 0, "too_close_to_tell": 1}, "on_each_pair's_order": {"agree": 1, "disagree": 0}, "mean_difference": 0.135, "mean_absolute_difference_as_percent_of_the_mean_size": 32.5, "mean_absolute_difference_in_changes_between_members_as_percent_of_their_mean_size": 2.0}, "rev-vdW-DF2 against r²SCAN+rVV10": {"on_each_member's_sign": {"agree": 1, "disagree": 0, "too_close_to_tell": 1}, "on_each_pair's_order": {"agree": 1, "disagree": 0}, "mean_difference": 0.15, "mean_absolute_difference_as_percent_of_the_mean_size": 36.1, "mean_absolute_difference_in_changes_between_members_as_percent_of_their_mean_size": 4.1}, "PBE0-D3(BJ) against r²SCAN+rVV10": {"on_each_member's_sign": {"agree": 2, "disagree": 0}, "on_each_pair's_order": {"agree": 1, "disagree": 0}, "mean_difference": -0.065, "mean_absolute_difference_as_percent_of_the_mean_size": 15.7, "mean_absolute_difference_in_changes_between_members_as_percent_of_their_mean_size": 14.3}}}, {"quantity": "a typical top over the free gas, in eV", "methods_and_checks": ["Plane-wave PAW DFT in VASP 6.6.1, at Γ, in periodic amorphous cells with no surface, which a learned potential quenched or annealed and DFT relaxed. The learned potential PET-MAD searched the bonds, and r²SCAN+rVV10 repeated a few. The other methods are single points at its structures. A molecule H–Y splits across a bond M–X, to give M–Y and X–H. It reacts, with no second one to help it, and energies have no zero-point term. A top is a path's highest saddle, and its barrier counts from the lowest minimum found before it, inside the film. A lowest value is among the few bonds that DFT repeated, and a typical one is a mean over about three near the potential's median. Energies over the free gas include the strain of making room in a cell of fixed volume, which a surface would spare, and which can outweigh the bonds' own energies in a dense film or for a large molecule. At a metal, Y usually ends among several cations, of which M is only one and needn't be the nearest, so a film's different bonds can give much the same products. In a silicate X may have no second Si, so that the reaction there cuts no bridge between two Si. These reactions missed our thin check against measurements: the lowest energies of reaction were about 1.1 eV (530%) too low, the measured ones lay between our lowest and typical ones, and one of three orders was wrong. In small molecules all four functionals put such tops about 0.2 eV (15%) under CCSD(T)'s, so their agreement doesn't bound the error. A typical value is also unsure by about 0.2 eV (11 to 27%), from the choice of bonds. In films with a metal, a harder search moved values by up to 0.4 eV (about half their size), and a large molecule's typical ones by far more."], "members": [{"member": "amorphous Ga₂O₃", "note": "It's over 3 bonds. M and X stay bonded at 1 of them. A doubt at one of them: The path's own end is only 0.17 eV under its top, so the way on to the products' lowest form may pass higher.", "r²SCAN+rVV10": 2.16, "r²SCAN": 2.29, "rev-vdW-DF2": 2.22, "PBE0-D3(BJ)": 2.18}, {"member": "amorphous InGaZnO₄", "note": "It's over 3 bonds. M and X stay bonded at 1 of them.", "r²SCAN+rVV10": 2.1, "r²SCAN": 2.23, "rev-vdW-DF2": 2.13, "PBE0-D3(BJ)": 2.12}], "agreement": {"margin": 0.1, "all methods": {"on_each_member's_sign": {"agree": 2, "disagree": 0}, "on_each_pair's_order": {"agree": 0, "disagree": 0, "too_close_to_tell": 1}}, "r²SCAN against r²SCAN+rVV10": {"on_each_member's_sign": {"agree": 2, "disagree": 0}, "on_each_pair's_order": {"agree": 0, "disagree": 0, "too_close_to_tell": 1}, "mean_difference": 0.13, "mean_absolute_difference_as_percent_of_the_mean_size": 6.1, "mean_absolute_difference_in_changes_between_members_as_percent_of_their_mean_size": null}, "rev-vdW-DF2 against r²SCAN+rVV10": {"on_each_member's_sign": {"agree": 2, "disagree": 0}, "on_each_pair's_order": {"agree": 0, "disagree": 0, "too_close_to_tell": 1}, "mean_difference": 0.045, "mean_absolute_difference_as_percent_of_the_mean_size": 2.1, "mean_absolute_difference_in_changes_between_members_as_percent_of_their_mean_size": null}, "PBE0-D3(BJ) against r²SCAN+rVV10": {"on_each_member's_sign": {"agree": 2, "disagree": 0}, "on_each_pair's_order": {"agree": 0, "disagree": 0, "too_close_to_tell": 1}, "mean_difference": 0.02, "mean_absolute_difference_as_percent_of_the_mean_size": 0.9, "mean_absolute_difference_in_changes_between_members_as_percent_of_their_mean_size": null}}}, {"quantity": "a typical energy of reaction, in eV", "methods_and_checks": ["Plane-wave PAW DFT in VASP 6.6.1, at Γ, in periodic amorphous cells with no surface, which a learned potential quenched or annealed and DFT relaxed. The learned potential PET-MAD searched the bonds, and r²SCAN+rVV10 repeated a few. The other methods are single points at its structures. A molecule H–Y splits across a bond M–X, to give M–Y and X–H. It reacts, with no second one to help it, and energies have no zero-point term. A top is a path's highest saddle, and its barrier counts from the lowest minimum found before it, inside the film. A lowest value is among the few bonds that DFT repeated, and a typical one is a mean over about three near the potential's median. Energies over the free gas include the strain of making room in a cell of fixed volume, which a surface would spare, and which can outweigh the bonds' own energies in a dense film or for a large molecule. At a metal, Y usually ends among several cations, of which M is only one and needn't be the nearest, so a film's different bonds can give much the same products. In a silicate X may have no second Si, so that the reaction there cuts no bridge between two Si. These reactions missed our thin check against measurements: the lowest energies of reaction were about 1.1 eV (530%) too low, the measured ones lay between our lowest and typical ones, and one of three orders was wrong. In small molecules all four functionals put such tops about 0.2 eV (15%) under CCSD(T)'s, so their agreement doesn't bound the error. A typical value is also unsure by about 0.2 eV (11 to 27%), from the choice of bonds. In films with a metal, a harder search moved values by up to 0.4 eV (about half their size), and a large molecule's typical ones by far more."], "members": [{"member": "amorphous Ga₂O₃", "note": "It's over 3 bonds. M and X stay bonded at 1 of them.", "r²SCAN+rVV10": 1.04, "r²SCAN": 1.17, "rev-vdW-DF2": 1.12, "PBE0-D3(BJ)": 1.01}, {"member": "amorphous InGaZnO₄", "note": "It's over 3 bonds. M and X stay bonded at 1 of them.", "r²SCAN+rVV10": 0.92, "r²SCAN": 1.05, "rev-vdW-DF2": 0.99, "PBE0-D3(BJ)": 0.85}], "agreement": {"margin": 0.1, "all methods": {"on_each_member's_sign": {"agree": 2, "disagree": 0}, "on_each_pair's_order": {"agree": 1, "disagree": 0}}, "r²SCAN against r²SCAN+rVV10": {"on_each_member's_sign": {"agree": 2, "disagree": 0}, "on_each_pair's_order": {"agree": 1, "disagree": 0}, "mean_difference": 0.13, "mean_absolute_difference_as_percent_of_the_mean_size": 13.3, "mean_absolute_difference_in_changes_between_members_as_percent_of_their_mean_size": 0.0}, "rev-vdW-DF2 against r²SCAN+rVV10": {"on_each_member's_sign": {"agree": 2, "disagree": 0}, "on_each_pair's_order": {"agree": 1, "disagree": 0}, "mean_difference": 0.075, "mean_absolute_difference_as_percent_of_the_mean_size": 7.7, "mean_absolute_difference_in_changes_between_members_as_percent_of_their_mean_size": 8.3}, "PBE0-D3(BJ) against r²SCAN+rVV10": {"on_each_member's_sign": {"agree": 2, "disagree": 0}, "on_each_pair's_order": {"agree": 1, "disagree": 0}, "mean_difference": -0.05, "mean_absolute_difference_as_percent_of_the_mean_size": 5.1, "mean_absolute_difference_in_changes_between_members_as_percent_of_their_mean_size": 33.3}}}]}